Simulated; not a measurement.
{"formula": "ZrPt", "space_group": "Cmcm", "property": "surface energy and work function", "of": {"face": "(0 0 1)", "termination": "ZrPt, with ZrPt at 2.14 Å beneath it as cut"}, "method": {"name": "r²SCAN on a slab", "program": "dft", "known_error": "In our r²SCAN tests, work functions were 0.2 eV too low on average and up to 0.7 (37 faces of 16 crystals), and five elements' mean surface energies within 21% of measurement; compounds' are untested."}, "notes": ["The surface stress is rough: in our test on one face of a metal, it went from 0.8 to 1.9 N/m with the mesh and the thickness.", "The slab is bare and stoichiometric. A learned potential (PET-OMat) chose its cut and starting positions, from which r²SCAN relaxed it. A reconstruction may have been missed, and no other thickness was tried.", "The values leave out spin–orbit coupling."], "values": {"surface_energy_J_per_m2": 2.06, "work_function_eV": 4.0, "tensile_surface_stress_averaged_over_directions_N_per_m": 1.8, "outer_atoms_move_out_from_slab_middle_A": {"Zr": -0.12, "Pt": -0.09}}, "structure": {"cell": {"a": 3.441, "b": 10.397, "c": 4.28}, "sites": [["Zr", "4c", 0, 0.1411, 0.25], ["Pt", "4c", 0, 0.4077, 0.25]], "relaxed_in": "r²SCAN", "starting_structure": "a calculated one from the Materials Project", "slab": {"atoms": 16, "thickness_A": 17.1, "surface_cell": {"a": 3.44, "b": 5.48, "gamma": 108.3}}}, "ground_state": {"method": "r²SCAN", "program": "dft", "energy_above_hull_meV_per_atom": 0, "magnetic_order": "none"}, "notes_on_the_results": {"notes": ["The cut breaks 22.4 Zr–Pt (2.79 Å), 16.8 Zr–Zr (3.56 to 3.63 Å) and 5.6 Pt–Pt (2.87 Å) bonds per nm², for the two new faces together."]}, "run_times": {"this_property": ["The learned potential PET-OMat, first guess at the structure, which DFT may not use (4 atoms): 10 s on 4 vCPUs (AMD EPYC).", "The learned potential PET-OMat, screening and relaxations of candidate slabs, 4 runs (at most 112 atoms): from 24 s (1 face) to 2.0 min (12 faces) on 16 vCPUs (AMD EPYC), summing to 3.5 min.", "r²SCAN relaxation in a fixed cell, 3 runs (cell with vacuum): from 13 s (12 atoms, 99 k-points, 5 steps) to 49 s (20 atoms, 66 k-points, 6 steps) on 16 vCPUs (AMD EPYC), summing to 86 s.", "r²SCAN single point, 4 runs: from 10 s (4 atoms, 16×16×16 k-mesh) to 43 s (20 atoms, 128 k-points, cell with vacuum) on 16 vCPUs (AMD EPYC), summing to 99 s.", "r²SCAN single point, 2 runs (4 atoms): 26 s (2,704 k-points) and 45 s (2,560 k-points) on 4 vCPUs (AMD EPYC).", "Together these used 1.9 vCPU-hours.", "These runs were for 3 cuts of its faces together."]}}